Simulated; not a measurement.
{"material": "amorphous SiO₂/largely crystalline HfO₂ with an oxide layer of 75% Al and 25% Ga", "family": "dipole layers between amorphous silica and largely crystalline hafnia", "design": {"dopant": "Ga", "codopant": "Al", "share": 75}, "added_cations_1e14_per_cm2": {"Al": 5.44, "Ga": 1.81}, "method": "Learned potentials made this structure. NEP89 quenched the two films, and PET-MAD relaxed them, and then, with every mass set to 25 u, melted the middle of the stack at 5000 K, held it at 3200 K for 4.5 ps, cooled it to 1400 K in 9 ps and then to 100 K, and relaxed it. r²SCAN at 500 eV (PAW, Γ point, dipole correction) then relaxed it for up to 12 steps, towards 0.12 eV/Å. Atoms tagged 0 stayed where the potentials put them, and those tagged 2 moved as one body. The undoped stacks' and crystalline oxides' values were calculated beforehand in the DFT code, with the same PAW files. A threshold shift is the vacuum step of a blank, which is the same stack with a layer of HfO₂, less this stack's.", "check_against_measurements": "This method missed its check: for six elements, differences between mean shifts were 0.32 V off, where 0.25 was allowed and predicting no change gives 0.44. That supports a large change's direction, and not its size. The other quantities are unchecked. Measured with Al alone, in other stacks: +40 mV for each 10¹⁴/cm² (Suarez-Segovia et al., IEEE Electron Device Letters), and +0.12 V for 0.56 nm of its oxide (Zheng et al., IEEE Transactions on Electron Devices, 2022). No measured shift was compared for Ga.", "limits": "There is no silicon channel, gate metal or fixed charge, and the layer was put at the interface by hand. The potentials have no explicit long-range electrostatics. PET-MAD's energies favour large dipoles more than r²SCAN's do, so it probably exaggerates differences between layers. The slab's free faces can set its gap. The melt's height is fixed by an assumed volume for each oxide, which the added thickness mostly repeats.", "note": "This is one small glass. Its step scatters from glass to glass by 0.6 to 1.2 V, depending on the layer, so only the mean of many is a prediction. A state's shares are as the DFT code divides it among the atoms, and another division would give other shares.", "zero_of_the_shifts": "The blank only adds HfO₂ to HfO₂, which should shift nothing, yet its vacuum step lies 0.26 ± 0.05 V from that of the stack with no layer, for an unknown cause. So the zero of these shifts is unsure by about that much, and those from the blank were mostly more negative than the measured ones.", "threshold_shift_of_all_cells_V": {"mean": 0.193, "standard_error": 0.076, "cells": 128, "mean_from_the_stack_with_no_layer": 0.458}, "r2SCAN": {"vacuum_step_hafnia_less_silica_eV": -2.776, "slab_gap_eV": 3.864, "highest_filled_state_shares": {"Si": 0.03, "O": 0.96, "Hf": 0.0, "Al": 0.0, "Ga": 0.01}, "lowest_empty_state_shares": {"Si": 0.0, "O": 0.39, "Hf": 0.61, "Al": 0.0, "Ga": 0.0}, "threshold_shift_V": 1.38, "largest_force_left_eV_per_angstrom": 0.063, "dopants": {"Al": {"effective_coordination_number": 4.25, "oxygen_bond_angstrom": 1.799, "share_of_its_oxygens_on_Si": 0.23, "share_of_its_oxygens_on_Hf": 0.86}, "Ga": {"effective_coordination_number": 3.73, "oxygen_bond_angstrom": 1.832, "share_of_its_oxygens_on_Si": 0.5, "share_of_its_oxygens_on_Hf": 0.62}}, "Si_O_Si_bridges": 42, "oxygens_on_one_Si": 12, "O_O_bonds": 0}, "structure_from_the_learned_potentials": {"cell_angstrom": [10.5, 10.5, 28.0], "elements": "Si O O Si O O O O O O O O O O Si O O O O Si O Si O Si O O O Si O O Si O Si Si O O O O O Si O O Si Si Si Si Si O O O O O O Si Si O O O Si Si Si Si O O O O O O Si Si O O O O Hf O O Hf Hf O O Hf O O O O O Hf Hf O O Hf Hf O O Hf O O O O O Hf O O O Hf Hf Hf O O Hf O O O Hf O O O O O O O O Hf O Hf Hf Hf Hf O O O O O O O O Hf Hf Hf Hf O O O O O O Al O O Al Al O O Al Al O O O Ga Ga O Al O", "tags": "10011111001101001000000010101101100110010001010000011001001111001111100122122122222111111222112121112121222112121222112211221121211122121222111111111111111111111111", "positions_angstrom": [[5.834, 5.632, 9.591], [6.033, 1.217, 6.044], [3.886, 8.082, 8.36], [2.074, 2.57, 11.138], [1.102, 1.341, 11.604], [0.661, 6.544, 11.552], [9.913, 0.448, 9.742], [6.863, 4.49, 10.113], [4.447, 2.524, 7.77], [1.002, 2.716, 5.007], [3.239, 3.019, 12.144], [7.871, 9.438, 9.9], [8.086, 0.843, 7.73], [1.432, 7.94, 9.454], [3.244, 1.565, 8.3], [6.092, 9.52, 7.576], [1.168, 3.913, 11.025], [9.304, 9.105, 7.779], [6.905, 5.936, 5.772], [1.547, 9.244, 5.611], [5.449, 5.414, 8.023], [9.769, 4.477, 8.24], [0.288, 3.91, 7.14], [2.596, 6.413, 5.734], [6.503, 0.43, 12.435], [10.462, 9.365, 5.332], [9.224, 0.483, 12.381], [6.982, 0.121, 6.746], [3.636, 5.918, 13.17], [4.544, 5.445, 10.541], [2.14, 1.703, 5.622], [9.202, 4.792, 11.37], [3.338, 7.539, 13.065], [4.805, 9.402, 8.547], [7.857, 9.764, 5.678], [9.003, 3.381, 9.177], [2.794, 8.041, 11.653], [8.753, 5.523, 7.55], [1.642, 5.239, 5.136], [5.129, 3.097, 14.571], [5.622, 3.816, 5.871], [9.032, 7.354, 5.715], [8.516, 5.862, 5.986], [7.825, 1.307, 12.627], [4.952, 2.414, 6.22], [10.419, 0.271, 11.298], [9.152, 8.893, 6.143], [4.192, 6.049, 5.714], [2.104, 0.169, 5.07], [2.278, 7.878, 5.029], [9.487, 4.816, 5.124], [2.743, 2.046, 9.741], [0.448, 9.244, 11.51], [5.515, 5.344, 6.387], [2.284, 7.912, 8.111], [5.313, 9.398, 10.073], [2.138, 6.531, 7.289], [2.01, 1.713, 7.258], [8.78, 10.243, 8.815], [1.289, 7.954, 11.044], [0.183, 5.169, 10.832], [8.213, 3.767, 10.58], [3.814, 0.082, 8.138], [1.738, 9.137, 7.214], [0.128, 5.424, 9.242], [6.802, 9.799, 14.779], [6.553, 7.092, 9.72], [4.895, 1.495, 14.538], [6.648, 8.526, 10.487], [0.465, 4.179, 5.549], [3.65, 2.209, 5.272], [6.652, 8.274, 12.069], [7.322, 10.152, 22.926], [2.074, 3.141, 22.944], [8.162, 8.141, 19.138], [2.075, 10.146, 22.932], [4.518, 6.638, 22.993], [2.452, 8.323, 18.887], [5.947, 3.141, 21.452], [9.762, 3.145, 22.99], [7.322, 3.148, 22.92], [0.702, 10.146, 21.46], [9.764, 6.648, 22.984], [9.524, 10.37, 16.159], [4.52, 9.267, 16.773], [9.469, 7.334, 15.457], [10.347, 2.453, 15.274], [4.864, 3.495, 17.5], [7.618, 4.852, 18.633], [2.074, 6.648, 22.942], [4.518, 3.136, 22.988], [0.704, 3.148, 21.469], [10.395, 6.557, 17.244], [1.212, 6.417, 19.096], [10.087, 4.896, 21.174], [2.916, 8.957, 15.564], [2.111, 8.394, 20.98], [0.884, 10.049, 19.373], [3.354, 10.12, 18.957], [6.576, 6.739, 19.274], [7.359, 8.396, 20.975], [8.626, 3.216, 15.642], [10.085, 8.397, 21.168], [3.412, 4.496, 18.22], [2.114, 4.898, 20.987], [8.617, 8.396, 22.557], [3.366, 1.389, 22.565], [7.391, 1.334, 18.81], [8.812, 5.148, 16.815], [7.36, 4.904, 20.971], [2.141, 1.317, 18.865], [4.517, 10.138, 22.99], [9.063, 6.319, 18.968], [9.764, 10.146, 22.983], [8.614, 1.396, 22.554], [7.357, 1.397, 20.968], [9.721, 8.43, 17.803], [7.07, 8.595, 17.556], [10.086, 1.399, 21.17], [4.831, 1.389, 21.169], [3.902, 1.71, 17.85], [1.234, 3.195, 19.343], [4.836, 4.892, 21.178], [3.366, 8.388, 22.566], [6.076, 5.194, 17.399], [5.473, 7.219, 17.358], [8.614, 4.896, 22.557], [8.18, 8.835, 15.905], [5.948, 10.142, 21.458], [1.229, 5.439, 16.299], [6.121, 3.172, 19.222], [3.979, 6.791, 16.045], [2.11, 1.401, 20.98], [4.834, 8.39, 21.175], [7.798, 1.746, 14.257], [7.324, 6.647, 22.936], [8.304, 2.92, 17.873], [0.705, 6.647, 21.466], [5.953, 6.642, 21.463], [3.369, 4.889, 22.57], [2.819, 5.581, 15.183], [6.306, 3.101, 15.785], [1.69, 8.259, 17.025], [6.814, 7.181, 15.516], [0.81, 1.024, 17.439], [5.547, 3.925, 13.285], [6.368, 0.856, 17.078], [4.839, 0.065, 17.973], [5.978, 10.386, 19.362], [8.731, 10.384, 18.964], [6.416, 1.011, 15.27], [0.462, 0.902, 15.684], [8.457, 4.553, 14.247], [2.188, 7.509, 14.258], [2.024, 4.792, 19.177], [10.199, 10.167, 17.964], [3.926, 3.857, 15.468], [7.88, 2.519, 11.542], [4.043, 7.289, 18.744], [4.328, 4.486, 12.047], [8.117, 6.022, 15.13], [4.365, 8.683, 13.673], [5.991, 9.423, 13.193], [1.834, 10.488, 15.125]]}, "structure_after_r2SCAN": {"cell_angstrom": [10.5, 10.5, 28.0], "elements": "Si O O Si O O O O O O O O O O Si O O O O Si O Si O Si O O O Si O O Si O Si Si O O O O O Si O O Si Si Si Si Si O O O O O O Si Si O O O Si Si Si Si O O O O O O Si Si O O O O Hf O O Hf Hf O O Hf O O O O O Hf Hf O O Hf Hf O O Hf O O O O O Hf O O O Hf Hf Hf O O Hf O O O Hf O O O O O O O O Hf O Hf Hf Hf Hf O O O O O O O O Hf Hf Hf Hf O O O O O O Al O O Al Al O O Al Al O O O Ga Ga O Al O", "tags": "10011111001101001000000010101101100110010001010000011001001111001111100122122122222111111222112121112121222112121222112211221121211122121222111111111111111111111111", "positions_angstrom": [[5.849, 5.66, 9.568], [6.033, 1.217, 6.044], [3.886, 8.082, 8.36], [2.091, 2.577, 11.134], [1.185, 1.299, 11.614], [0.739, 6.518, 11.561], [9.982, 0.434, 9.719], [6.831, 4.486, 10.118], [4.447, 2.524, 7.77], [1.002, 2.716, 5.007], [3.255, 3.087, 12.12], [7.905, 9.477, 9.889], [8.086, 0.843, 7.73], [1.439, 7.938, 9.459], [3.244, 1.565, 8.3], [6.092, 9.52, 7.576], [1.101, 3.859, 11.041], [9.304, 9.105, 7.779], [6.905, 5.936, 5.772], [1.547, 9.244, 5.611], [5.449, 5.414, 8.023], [9.769, 4.477, 8.24], [0.288, 3.91, 7.14], [2.596, 6.413, 5.734], [6.595, 0.509, 12.402], [10.462, 9.365, 5.332], [9.301, 0.477, 12.348], [6.982, 0.121, 6.746], [3.805, 5.998, 13.148], [4.546, 5.528, 10.512], [2.14, 1.703, 5.622], [9.182, 4.88, 11.314], [3.484, 7.605, 13.009], [4.805, 9.402, 8.547], [7.857, 9.764, 5.678], [8.996, 3.388, 9.161], [2.852, 8.071, 11.63], [8.753, 5.523, 7.55], [1.642, 5.239, 5.136], [5.344, 3.234, 14.498], [5.622, 3.816, 5.871], [9.032, 7.354, 5.715], [8.516, 5.862, 5.986], [7.942, 1.354, 12.559], [4.952, 2.414, 6.22], [10.496, 0.251, 11.266], [9.152, 8.893, 6.143], [4.192, 6.049, 5.714], [2.104, 0.169, 5.07], [2.278, 7.878, 5.029], [9.487, 4.816, 5.124], [2.757, 2.064, 9.741], [0.484, 9.218, 11.526], [5.515, 5.344, 6.387], [2.284, 7.912, 8.111], [5.34, 9.377, 10.071], [2.138, 6.531, 7.289], [2.01, 1.713, 7.258], [8.814, 10.263, 8.797], [1.338, 7.939, 11.045], [0.198, 5.171, 10.82], [8.218, 3.82, 10.545], [3.814, 0.082, 8.138], [1.738, 9.137, 7.214], [0.158, 5.412, 9.232], [7.031, 9.903, 14.683], [6.615, 7.097, 9.684], [5.1, 1.634, 14.56], [6.704, 8.533, 10.44], [0.465, 4.179, 5.549], [3.65, 2.209, 5.272], [6.782, 8.299, 12.028], [7.71, 10.42, 22.773], [2.462, 3.409, 22.79], [8.509, 8.423, 18.976], [2.462, 10.414, 22.778], [4.905, 6.906, 22.839], [2.816, 8.58, 18.742], [6.334, 3.409, 21.298], [10.149, 3.413, 22.836], [7.709, 3.416, 22.766], [1.089, 10.414, 21.306], [10.151, 6.916, 22.83], [9.838, 10.598, 16.003], [4.812, 9.518, 16.637], [9.822, 7.523, 15.332], [10.6, 2.646, 15.067], [5.219, 3.748, 17.38], [7.981, 5.099, 18.478], [2.462, 6.916, 22.788], [4.905, 3.404, 22.834], [1.091, 3.415, 21.315], [10.711, 6.796, 17.136], [1.555, 6.711, 19.028], [10.474, 5.164, 21.021], [3.211, 9.173, 15.417], [2.498, 8.662, 20.826], [1.23, 10.33, 19.215], [3.695, 10.386, 18.84], [6.941, 7.006, 19.127], [7.746, 8.663, 20.821], [8.868, 3.369, 15.476], [10.472, 8.665, 21.015], [3.793, 4.773, 18.114], [2.501, 5.166, 20.833], [9.004, 8.664, 22.403], [3.754, 1.656, 22.411], [7.737, 1.576, 18.659], [9.138, 5.361, 16.682], [7.748, 5.172, 20.817], [2.472, 1.581, 18.699], [4.905, 10.406, 22.837], [9.41, 6.582, 18.823], [10.151, 10.414, 22.829], [9.001, 1.664, 22.4], [7.745, 1.665, 20.815], [10.069, 8.692, 17.655], [7.421, 8.85, 17.389], [10.473, 1.667, 21.016], [5.218, 1.657, 21.015], [4.26, 1.97, 17.76], [1.584, 3.467, 19.187], [5.223, 5.16, 21.024], [3.754, 8.656, 22.412], [6.427, 5.44, 17.285], [5.824, 7.458, 17.214], [9.001, 5.164, 22.403], [8.531, 9.035, 15.738], [6.335, 10.41, 21.304], [1.594, 5.576, 16.439], [6.51, 3.424, 19.087], [4.334, 6.972, 15.934], [2.498, 1.669, 20.827], [5.221, 8.658, 21.021], [7.986, 1.855, 14.171], [7.711, 6.915, 22.782], [8.638, 3.124, 17.685], [1.092, 6.915, 21.312], [6.34, 6.91, 21.309], [3.757, 5.157, 22.417], [3.1, 5.753, 15.199], [6.561, 3.351, 15.652], [2.02, 8.468, 16.898], [7.169, 7.375, 15.387], [1.169, 1.259, 17.239], [5.676, 3.961, 13.134], [6.688, 1.07, 16.954], [5.164, 0.309, 17.849], [6.336, 10.616, 19.219], [9.09, 10.643, 18.814], [6.644, 1.102, 15.165], [0.765, 1.122, 15.489], [8.749, 4.729, 14.118], [2.4, 7.62, 14.262], [2.359, 5.074, 18.996], [10.548, 10.425, 17.798], [4.177, 4.026, 15.407], [7.98, 2.554, 11.495], [4.404, 7.551, 18.609], [4.377, 4.522, 11.985], [8.469, 6.21, 15.005], [4.525, 8.778, 13.574], [6.172, 9.475, 13.129], [2.114, 10.669, 14.941]]}, "run_times": ["melt and quench of 2 cells with the learned potential PET-MAD, 64 runs (164 atoms): 2,020 to 6,448 s each on 4 vCPUs (AMD EPYC, Intel Xeon).", "r²SCAN relaxation, 128 runs (164 atoms): 102 to 666 s each on 16 vCPUs (AMD EPYC, Intel Xeon).", "HSE06 single point, 4 runs (164 atoms): 408 to 1,128 s each on 16 vCPUs (AMD EPYC, Intel Xeon)."]}